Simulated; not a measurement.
{"formula": "YbPtSn", "space_group": "P-62m", "property": "Bader charges", "method": {"name": "r²SCAN, with Bader's analysis of the density", "program": "our DFT code", "known_error": "In our tests on over 100 crystals, our DFT code's and VASP's mean charges of an element differed by 0.01 e in the median, and by about 0.3 e at most, in perchlorates, where our DFT code's match a calculation with all the electrons."}, "notes": ["Sites are numbered by element in the order of the structure's list, and are given only where an element's atoms differ by 0.05 e or more.", "A Bader charge is not an oxidation state: in a salt it's usually smaller, and in an alloy it also counts how the atoms share the space.", "Our own script averages the atoms' charges, and gives any maximum of the density on a bond between two like atoms of a non-metal or metalloid to those atoms.", "Electrons between the atoms, as in an electride, count as an atom's unless the density has a maximum there.", "The values leave out spin–orbit coupling.", "The remaining notes are on the crystal's structure and ground state.", "A real form can lie above another if it is made at high pressure or temperature. DFT can also misrank two forms, as r²SCAN puts rutile above anatase, and hcp Co above bcc.", "r²SCAN binds trivalent Yb too weakly, by about 0.6 eV for each Yb atom beyond its usual error, and divalent YbCl₂ by 0.4, in our tests against measurement. It also puts Yb's filled 4f levels too high, which narrows the gap of a compound of divalent Yb or closes it."], "caution": "The crystal's structure or ground state is in some doubt; see the notes after the results.", "values": {"mean_charges_e": {"Yb": 1.45, "Pt": -1.59, "Sn": 0.13}, "charges_of_unlike_sites_e": {"Pt1": -1.5, "Pt2": -1.63}, "mean_basin_volumes_Å3": {"Yb": 15.6, "Pt": 26.6, "Sn": 22.4}}, "structure": {"cell": {"a": 7.455, "c": 4.025}, "sites": [["Yb", "3f", 0.4071, 0, 0], ["Pt", "1a", 0, 0, 0], ["Pt", "2d", "1/3", "2/3", 0.5], ["Sn", "3g", 0.7403, 0, 0.5]], "relaxed_in": "r²SCAN", "starting_structure": "a calculated one from the Materials Project"}, "ground_state": {"method": "r²SCAN", "program": "our DFT code", "energy_above_hull_meV_per_atom": 15, "magnetic_order": "none"}, "notes_on_the_results": {"notes": ["The remaining notes are on the crystal's structure and ground state.", "The crystal lies 15 meV per atom above another structure of this formula, one built by analogy with a form of YPtSn, in space group Pnma.", "Spin–orbit coupling takes the ground state's density of states at the Fermi level from 1.10 to 1.98 per eV per atom. So large a change may come from a sharp peak, and is then unreliable."]}, "run_times": {"this_property": ["Our DFT code, r²SCAN single point with Bader charges (9 atoms, 588 k-points): 51 s on 4 vCPUs (AMD EPYC)."]}}